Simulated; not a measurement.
{"formula": "CaLaTe2", "space_group": "P4/mmm", "property": "orbital make-up of the electronic states", "method": {"name": "r²SCAN+rVV10, with Löwdin's projections of the states", "program": "our DFT code", "known_error": "In our tests on 61 crystals, our DFT code and VASP agreed within 0.05 eV on a centre and 1 point on a share nine times in ten, but another choice of orbitals often changes a share by 10 to 60% of itself, and typically moves a centre by 0.1 eV, or by 0.3 for an early metal's d and 0.7 for a metal's p."}, "notes": ["Our DFT code projects the states on free atoms' orbitals, made orthogonal by Löwdin's method, and our own script averages over energy, so counts and shares are approximate.", "A shell's centre is the mean energy of the middle 80% of its filled states, over all its element's atoms, and its marks are the means around their 10% and 90% points. Its count includes its share of the bonds, so a formally empty shell has one too.", "Energies are from the Fermi level, and states are counted down to −12 eV, or −17 for La 5d, Te 5s and Te 5p. A shell may have gaps between its marks, so its centre is a mean and needn't be a level. Weight in a distant band can pull a mark far out, and the centre too.", "Densities of states are of both spins, and are converged to about 5%, except beside narrow peaks and in dips. Those at the Fermi level are averaged over about 0.1 eV, so beside a steep edge they take in its tail.", "The rest of the states lies in shells that aren't named, such as most elements' outer s, or in no orbital, as between the atoms. Most metals' empty p shells aren't projected on, so their neighbours' counts and shares take in part of that weight.", "The empty d shell of Ca is projected on for the shares, and not for the counts.", "The d shells of Ca and La are wide enough to take in part of the neighbours' states, so their weight in the filled states and at the Fermi level can be too high.", "The f shell of La is empty in the free atom, so its count is mixed in from other states, and its weight in the filled states and at the Fermi level depends much on the projection.", "These states are calculated without spin–orbit coupling, which would split Te 5p."], "structure": {"cell": {"a": 4.528, "c": 6.426}, "sites": [["Ca", "1a", 0, 0, 0], ["La", "1d", 0.5, 0.5, 0.5], ["Te", "1b", 0, 0, 0.5], ["Te", "1c", 0.5, 0.5, 0]], "relaxed_in": "r²SCAN+rVV10", "starting_structure": "a calculated one from the Alexandria database"}, "values": {"filled_shells": {"La 5d": {"electrons_per_atom": 2.3, "centre_eV": null, "lower_mark_eV": null, "upper_mark_eV": -0.3}, "La 4f": {"electrons_per_atom": 0.2, "centre_eV": -2.37, "lower_mark_eV": -4.2, "upper_mark_eV": -0.1}, "Te 5s": {"electrons_per_atom": 1.7, "centre_eV": -12.3, "lower_mark_eV": -12.6, "upper_mark_eV": -12.1}, "Te 5p": {"electrons_per_atom": 4.8, "centre_eV": -3.96, "lower_mark_eV": -5.0, "upper_mark_eV": -3.2}}, "states_at_the_fermi_level_per_eV_per_atom": 0.37, "mean_states_per_eV_per_atom_in_ranges_from_the_fermi_level": {"−1.5 to 0 eV": 0.17, "−0.3 to 0 eV": 0.34, "0 to 0.3 eV": 0.44, "0 to 1.5 eV": 2.28}, "shares_at_the_fermi_level_percent": {"La 5d": 57, "Ca 3d": 18, "La 4f": 12, "Te 5p": 6, "the rest": 7}, "states_at_the_fermi_level_per_eV_per_atom_of_its_element": {"Ca 3d": 0.27, "La 5d": 0.84, "La 4f": 0.18, "Te 5s": 0.002, "Te 5p": 0.042}}, "ground_state": {"method": "r²SCAN+rVV10", "program": "our DFT code", "energy_above_hull_meV_per_atom": 36, "magnetic_order": "none"}, "notes_on_the_results": {"notes": ["Part of La 5d lies far down, among the s bands, which pull its lower mark down to −9.0 eV, and can pull its centre too, which comes out at −3.30 eV, so neither is given as a value.", "Within 1.5 eV of the Fermi level the density of states, per eV and atom and averaged over about 0.1 eV, is highest (7.65) at +1.35 eV. Unaveraged, it is under 0.002, as in a gap or a very light band, from about −2.47 to −1.32 eV."]}, "run_times": {"this_property": ["Our DFT code, r²SCAN+rVV10 single point with density of states, 2 runs (4 atoms, 384 k-points, 2,250-point k-mesh for the density of states): 26 to 31 s each on 4 vCPUs (AMD EPYC).", "Of these, the runs added for the analysis of the shells (methods run: r²SCAN+rVV10) used 2.1 vCPU-minutes.", "Of these, the runs added for the analysis of the Fermi level (methods run: r²SCAN+rVV10) used 1.7 vCPU-minutes.", "A calculation may also rest on runs that weren't added for it."]}}